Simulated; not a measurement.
{"formula": "AgVO3", "space_group": "Cm", "property": "point defect", "of": {"defect": "Ti on V's site", "site": ["V", "2a", 0.4205, 0, 0.6383]}, "method": {"name": "HSE06 supercell at one k-point, with the atoms held where r²SCAN left them after a search in PBEsol, and corrected for its size", "program": "VASP 6.6.1, with our DFT code for the band gap and the permittivities, and pydefect 0.10.1 for the correction", "known_error": "Only two deep acceptors' levels were checked, which were 0.06 and 0.13 eV deeper than measured."}, "notes": ["VASP then ran HSE06 on four of the defect's structures and on the perfect cell, with the atoms held. Those are the states that were stable in r²SCAN or might become so, with any other spin that lay lowest in PBEsol but that neither of the two could hold, and the hybrid hasn't tested any other charge. The valence-band top is the perfect cell's highest level, moved by r²SCAN's step from its k-point to the true top, and the gap of 2.9 eV is HSE06's by our DFT code.", "Where Ti has a partly filled d or f shell, its levels are less sure, since its structures and spins come from semilocal functionals, and a hybrid too can misplace such a shell.", "This Ti has no valence electron left to give once the defect's charge is −1, so at +1 the further holes are on the host's atoms. Only the nearest neighbours are listed, so longer bonds may be left out.", "The remaining notes are on the crystal's structure and ground state.", "r²SCAN puts Cu's and Ag's filled d levels too high, so such a compound's gap is typically 0.8 to 1.5 eV too narrow, and can close."], "caution": "Some of these results are doubtful; see the notes after them.", "values": {"host_band_gap_eV": 2.85, "stable_charges": [1, 0, -1], "transition_levels": [{"charges": "+1/0", "above_valence_band_eV": 0.23, "below_conduction_band_eV": 2.63}, {"charges": "0/-1", "above_valence_band_eV": 0.71, "below_conduction_band_eV": 2.14}]}, "structure": {"cell": {"a": 18.106, "b": 3.553, "c": 8.012, "beta": 104.64}, "sites": [["Ag", "2a", 0, 0, 0], ["Ag", "2a", 0.0988, 0, 0.7311], ["Ag", "2a", 0.2973, 0, 0.9079], ["Ag", "2a", 0.5508, 0, 0.3697], ["V", "2a", 0.2294, 0, 0.4303], ["V", "2a", 0.4205, 0, 0.6383], ["V", "2a", 0.6772, 0, 0.0944], ["V", "2a", 0.8719, 0, 0.3021], ["O", "2a", 0.1428, 0, 0.4645], ["O", "2a", 0.2005, 0, 0.1529], ["O", "2a", 0.2894, 0, 0.6247], ["O", "2a", 0.3601, 0, 0.3651], ["O", "2a", 0.4279, 0, 0.8517], ["O", "2a", 0.5129, 0, 0.6302], ["O", "2a", 0.5852, 0, 0.104], ["O", "2a", 0.6712, 0, 0.8814], ["O", "2a", 0.7389, 0, 0.3607], ["O", "2a", 0.8126, 0, 0.1024], ["O", "2a", 0.8989, 0, 0.575], ["O", "2a", 0.9587, 0, 0.27]], "relaxed_in": "r²SCAN", "starting_structure": "a calculated one from the Materials Project"}, "ground_state": {"method": "r²SCAN", "program": "our DFT code", "energy_above_hull_meV_per_atom": 0, "magnetic_order": "none"}, "notes_on_the_results": {"notes": ["Charges from +1 to −1 were calculated, in a supercell of 80 atoms whose images lie 10.5 Å apart. There, at one mean-value k-point, away from Γ, VASP relaxed 13 defect structures with PBEsol, and then, with r²SCAN, the best at each charge that the defect held. A relaxation stops, often at its first step in the second functional, once it is predicted to gain under 4 meV more in the first or 8 meV in the second, and that gain is counted. One that runs out of steps may have up to 50 meV left. The size correction (after Kumagai and Oba) uses a static permittivity of 11 to 22 by axis. Of three sites it is on the one that is lowest at a charge of −1, by 0.11 and 0.24 eV in PBEsol. Its other charges were started only there, and on another site its levels may differ. Of the four sites that V has, only three were calculated.", "As the Fermi level rises through the gap, the defect's charge goes from +1 to 0, then −1. (+1/0) lies 0.23 eV above the valence-band top and 2.63 eV below the conduction-band bottom. (0/−1) lies 0.71 eV above the valence-band top and 2.14 eV below the conduction-band bottom.", "Counting from the valence-band top, the study from r²SCAN's energies, in the same gap, has (0/−1) at 1.07 eV.", "At a charge of −1, it has 4 O at 1.79 to 1.94 Å, where V had 4 O at 1.68 to 1.86 Å. At a charge of 0, with one unpaired electron and 50% of the atoms' spin on one Ag and one O, it has 4 O at 1.80 to 1.93 Å, where V had 4 O at 1.68 to 1.86 Å. At a charge of +1, it has 6 O at 1.87 to 2.01 Å, where V had 5 O at 1.68 to 2.19 Å, and lies 0.5 Å off the site, and one O atom has moved 0.9 Å off its site, and two O have formed a bond of 1.54 Å.", "At a charge of 0, HSE06 leaves a force of 1.1 eV/Å, net of any in the perfect cell, on an atom, so that state might gain up to some tenths of an eV by relaxing.", "In the study in r²SCAN, the last hole at a charge of +1 is bound hardly more deeply, if at all, than one that traps itself in the perfect crystal, which gains perhaps 0.25 eV with its self-interaction avoided. So it may belong or pass to the host, and that charge may not be stable. In such a compound of V, HSE06's gap may be too wide as well as too narrow, and the levels' depths err with it."]}, "run_times": {"this_property": ["Our DFT code, r²SCAN single point (20 atoms, 60 k-points): 25 s on 4 vCPUs (AMD EPYC).", "Our DFT code, HSE06 single point with band energies (20 atoms, 60 k-points, bands at 4 k-points): 3.6 min on 16 vCPUs (AMD EPYC).", "Our DFT code, r²SCAN single point with band energies (20 atoms, 96 k-points, bands at 4 k-points): 27 s on 4 vCPUs (AMD EPYC).", "Our DFT code, r²SCAN DFPT Γ-point phonons, permittivity and Born charges with their ground state (20 atoms, 80 k-points, further k-points of its own for the field's response): 7 s on one H100 GPU.", "pydefect, finite-size charge corrections, 24 runs: 2 to 5 s each on 4 vCPUs, summing to 67 s.", "Its runs, timed or not, include those on the perfect crystal, and the semilocal search for the defect's structures."]}}